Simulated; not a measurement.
{"series": "Ru(cymene)(chd)* + O* → Ru(cyclo[CH2CHCHCHCHCH])(cymene)* + OH* (cymene is p-cymene, C10H14) (chd is 1,3-cyclohexadiene, C6H8), on the clean faces of conductors", "what_changes": "the face", "about": "These values are gathered from the members' own records, and the series may have further members that aren't given here. A pair of members is compared in the methods that have both. The methods disagree on it if two put it in opposite orders, each by more than any stated margin, and it's otherwise too close to tell if one is within that margin. Signs are counted likewise. A percentage is null where the mean size is within the margin. Agreement between methods doesn't show that they're right.", "quantities": [{"quantity": "the reaction's energy, in eV", "methods_and_checks": ["Plane-wave PAW DFT. rev-vdW-DF2 made the structures and vibrations, from starts that learned potentials proposed, and r²SCAN+rVV10, optB88-vdW and RPBE are single points on those structures. optB88-vdW is close kin to rev-vdW-DF2, so their agreement shows little, and RPBE has no dispersion, so it binds large fragments too weakly. A star marks what is adsorbed. Each fragment is alone in its cell on a clean face, where a film that grows is crowded and rough. Energies are electronic, with no zero-point energy unless they say so. Against 9 binding energies of H, O and small molecules on Ru, Rh and Ir, derived from measurements, the mean absolute error was 0.33 eV (29% of the mean size) in rev-vdW-DF2, 0.49 (43%) in r²SCAN+rVV10, 0.33 (29%) in optB88-vdW and 0.29 (25%) in RPBE. In rev-vdW-DF2, all of them were too strong. RPBE's error is mostly that of NH₃ and two alkanes, which it binds too weakly or not at all. In rev-vdW-DF2, 7 differences between them of over 0.2 eV (0.61 on average) were 25% off, and 100% had the right sign. So rev-vdW-DF2 missed our pass mark (0.2 eV and 25%, with differences under 50% off and 85% right in sign). Trends between faces are barely tested. No measured case had a halogen, a precursor or a large ligand, or was on Mo or a compound. In all 26 whole reactions that were checked against tabulated enthalpies (of metal halides, carbonyls and RuO₄), all four methods put the way from the gaseous precursor to the film too far uphill, by a mean 1.6 to 1.9 eV a molecule (47% to 57% of the mean size). Their spread doesn't show this error, and how it's shared among the steps is unknown."], "members": [{"member": "Ru(0001)", "note": "Ru(cymene)(chd)* is taken as it lands from the gas, with no full bond from its Ru to the slab. A form with one may be much lower, and may be the one in which it lands on another face. Ru(cyclo[CH2CHCHCHCHCH])(cymene)* has a ring that lies on the slab, and holds its Ru by only one carbon, so it's well on the way to splitting.", "rev-vdW-DF2": -1.82, "r²SCAN+rVV10": -2.04, "optB88-vdW": -1.59, "RPBE": -0.54}, {"member": "Ru(10-11)", "note": "Ru(cymene)(chd)* is taken as it lands from the gas, with no full bond from its Ru to the slab. A form with one may be much lower, and may be the one in which it lands on another face. Ru(cyclo[CH2CHCHCHCHCH])(cymene)* has a ring that lies on the slab, and holds its Ru by only one carbon, so it's well on the way to splitting.", "rev-vdW-DF2": -2.92, "r²SCAN+rVV10": -3.26, "optB88-vdW": -2.62, "RPBE": -1.55}, {"member": "Ru(10-15)", "note": "Ru(cymene)(chd)* has a ring that lies on the slab, and holds its Ru by only one carbon, so it's well on the way to splitting. Ru(cyclo[CH2CHCHCHCHCH])(cymene)* has a ring that lies on the slab, and holds its Ru by only one carbon, so it's well on the way to splitting.", "rev-vdW-DF2": -0.18, "r²SCAN+rVV10": -0.21, "optB88-vdW": -0.17, "RPBE": -0.22}], "agreement": {"margin": 0.05, "all methods but RPBE": {"on_each_member's_sign": {"agree": 3, "disagree": 0}, "on_each_pair's_order": {"agree": 3, "disagree": 0}}, "all methods": {"on_each_member's_sign": {"agree": 3, "disagree": 0}, "on_each_pair's_order": {"agree": 3, "disagree": 0}}, "r²SCAN+rVV10 against rev-vdW-DF2": {"on_each_member's_sign": {"agree": 3, "disagree": 0}, "on_each_pair's_order": {"agree": 3, "disagree": 0}, "mean_difference": -0.197, "mean_absolute_difference_as_percent_of_the_mean_size": 12.0, "mean_absolute_difference_in_changes_between_members_as_percent_of_their_mean_size": 11.3}, "optB88-vdW against rev-vdW-DF2": {"on_each_member's_sign": {"agree": 3, "disagree": 0}, "on_each_pair's_order": {"agree": 3, "disagree": 0}, "mean_difference": 0.18, "mean_absolute_difference_as_percent_of_the_mean_size": 11.0, "mean_absolute_difference_in_changes_between_members_as_percent_of_their_mean_size": 10.6}, "RPBE against rev-vdW-DF2": {"on_each_member's_sign": {"agree": 3, "disagree": 0}, "on_each_pair's_order": {"agree": 3, "disagree": 0}, "mean_difference": 0.87, "mean_absolute_difference_as_percent_of_the_mean_size": 54.7, "mean_absolute_difference_in_changes_between_members_as_percent_of_their_mean_size": 51.5}}}, {"quantity": "the barrier, as the rise from the reactants to the highest of them, the top and the products, in eV", "methods_and_checks": ["Plane-wave PAW DFT. rev-vdW-DF2 made the structures and vibrations, from starts that learned potentials proposed, and r²SCAN+rVV10, optB88-vdW and RPBE are single points on those structures. optB88-vdW is close kin to rev-vdW-DF2, so their agreement shows little, and RPBE has no dispersion, so it binds large fragments too weakly. A star marks what is adsorbed. Each fragment is alone in its cell on a clean face, where a film that grows is crowded and rough. Energies are electronic, with no zero-point energy unless they say so. Against 15 barriers of small molecules on Ru, Rh, Ir and NiAl, derived from measurements (three are those of functionals that match molecular beams, one of them RPBE), the mean absolute error was 0.41 eV (46% of the mean size) in rev-vdW-DF2, 0.50 (55%) in r²SCAN+rVV10, 0.35 (39%) in optB88-vdW and 0.16 (18%) in RPBE. On average rev-vdW-DF2 put the 7 from the gas 0.56 eV (77%) too low, the 5 splittings on the surface 0.29 eV (31%) too low and the 3 recombinations 0.28 eV (22%) too high. In rev-vdW-DF2, 29 differences between them of over 0.2 eV (0.87 on average) were 58% off, and 86% had the right sign. So rev-vdW-DF2 missed our pass mark (0.2 eV and 25%, with differences under 50% off and 85% right in sign). RPBE met it. Trends between faces are barely tested. No measured case had a halogen, a precursor or a large ligand, or was on Mo or a silicide. In all 26 whole reactions that were checked against tabulated enthalpies (of metal halides, carbonyls and RuO₄), all four methods put the way from the gaseous precursor to the film too far uphill, by a mean 1.6 to 1.9 eV a molecule (47% to 57% of the mean size). Their spread doesn't show this error, and how it's shared among the steps is unknown."], "members": [{"member": "Ru(0001)", "note": "Ru(cymene)(chd)* is taken as it lands from the gas, with no full bond from its Ru to the slab. A form with one may be much lower, and may be the one in which it lands on another face. Ru(cyclo[CH2CHCHCHCHCH])(cymene)* has a ring that lies on the slab, and holds its Ru by only one carbon, so it's well on the way to splitting.", "rev-vdW-DF2": 1.85, "r²SCAN+rVV10": 2.07, "optB88-vdW": 1.7, "RPBE": 1.14}, {"member": "Ru(10-11)", "note": "Ru(cymene)(chd)* is taken as it lands from the gas, with no full bond from its Ru to the slab. A form with one may be much lower, and may be the one in which it lands on another face. Ru(cyclo[CH2CHCHCHCHCH])(cymene)* has a ring that lies on the slab, and holds its Ru by only one carbon, so it's well on the way to splitting.", "r²SCAN+rVV10": 1.99, "optB88-vdW": 1.82, "RPBE": 2.13}, {"member": "Ru(10-15)", "note": "Ru(cymene)(chd)* has a ring that lies on the slab, and holds its Ru by only one carbon, so it's well on the way to splitting. Ru(cyclo[CH2CHCHCHCHCH])(cymene)* has a ring that lies on the slab, and holds its Ru by only one carbon, so it's well on the way to splitting. ", "rev-vdW-DF2": 1.33, "r²SCAN+rVV10": 1.36, "optB88-vdW": 1.41, "RPBE": 1.5}]}]}